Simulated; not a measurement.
{"formula": "Ti5CuBi3", "space_group": "P6_3/mcm", "property": "relaxed structure and formation energy", "method": {"name": "r²SCAN", "program": "dft", "known_error": "On compounds other than oxides and halides in our tests, it missed measured formation enthalpies by 0.06 eV per atom and volumes by 1.6% on average. Its competing phases and elements may have used any of our builds. Put on one zero, their energies agreed within 0.13 meV per atom in nine of ten, but about one magnetic run in fifty ended in another state."}, "notes": ["A learned potential took the relaxation's first steps, and DFT finished it. No distortion of lower symmetry was looked for, except any that an order of spins or orbitals brings, so the crystal may be unstable against one.", "The values with spin–orbit coupling rest on a further run, with no atom moved. All the others leave it out. In our tests on four compounds of Pb, formation energies lay 0.12 eV per atom below measured enthalpies on average without the coupling, and 0.03 below with it.", "The hull is built from a list of measured and predicted phases of these elements, in the same method. Most of those were relaxed by a learned potential and then loosely by DFT, which in a few left the potential's cell as it was.", "In our tests the cohesive energies of 22 transition metals missed by 0.4 eV per atom on average, and a compound carries its elements' errors in proportion.", "Without spin–orbit coupling, which lowers free atoms of Tl, Pb, Bi and Po, the cohesive energy is too high.", "The states at the Fermi level are averaged over about 0.1 eV.", "A label such as Ti1 counts that element's sites, in the structure's order.", "The formation energy is relative to ω-Ti (lower in r²SCAN than its usual form), fcc Cu and rhombohedral Bi.", "Our list of phases has no other structure of this formula, so none was compared.", "The relaxed crystal is itself among the listed phases, one from the Materials Project."], "structure": {"cell": {"a": 8.339, "c": 5.584}, "sites": [["Ti", "4d", "1/3", "2/3", 0], ["Ti", "6g", 0.2623, 0, 0.25], ["Cu", "2b", 0, 0, 0], ["Bi", "6g", 0.6171, 0, 0.25]], "relaxed_in": "r²SCAN", "before_relaxation": {"source": "a calculated one from the Materials Project", "space_group": "P6_3/mcm", "cell": {"a": 8.349, "c": 5.585}, "sites": [["Ti", "4d", "1/3", "2/3", 0], ["Ti", "6g", 0.2623, 0, 0.25], ["Cu", "2b", 0, 0, 0], ["Bi", "6g", 0.6173, 0, 0.25]]}}, "values": {"formation_energy_eV_per_atom": -0.218, "energy_above_hull_meV_per_atom": 16, "cohesive_energy_eV_per_atom": 4.01, "band_gap_eV": 0.0, "states_at_fermi_level_per_eV_per_atom": 0.55, "unenhanced_sommerfeld_coefficient_mJ_per_K2_per_mol_of_atoms": 1.3, "density_g_per_cm3": 9.18, "volume_Å3_per_atom": 18.68, "magnetic_order": "none", "formation_energy_with_spin_orbit_eV_per_atom": -0.18, "band_gap_with_spin_orbit_eV": 0.0, "states_at_fermi_level_with_spin_orbit_per_eV_per_atom": 0.56, "dimensions_of_bonding": 3, "is_polar": false, "nearest_neighbours_Å": {"Ti–Cu": 2.59, "Ti–Ti": 2.79, "Ti–Bi": 2.83}, "neighbours": {"Ti1": "8 Ti (2 at 2.79 and 6 at 3.42 Å) and 6 Bi at 2.95 Å", "Ti2": "2 Cu at 2.59 Å, 5 Bi (2 at 2.83, 1 at 2.96 and 2 at 2.97 Å) and 4 Ti at 3.42 Å", "Cu": "6 Ti at 2.59 Å and 2 Cu at 2.79 Å", "Bi": "9 Ti at 2.83 to 2.97 Å and 2 Bi at 3.41 Å"}, "shortest_distances_of_other_pairs_Å": {"Cu–Bi": 3.48}, "lowest_mixture_of_other_formulas": [{"formula": "Ti5Bi4", "space_group": "I4/m", "share_of_atoms": 0.5, "formation_energy_eV_per_atom": -0.259, "structure_is_from": "Alexandria"}, {"formula": "Ti2Bi", "space_group": "I4/mmm", "share_of_atoms": 0.333, "formation_energy_eV_per_atom": -0.248, "structure_is_from": "the Materials Project"}, {"formula": "TiCu2", "space_group": "Cmcm", "share_of_atoms": 0.167, "formation_energy_eV_per_atom": -0.129, "structure_is_from": "the Materials Project"}], "energy_above_that_mixture_meV_per_atom": 16}, "notes_on_the_results": {"notes": ["No lower state came from starting with parallel spins."]}, "run_times": {"relaxation_and_ground_state": ["The learned potential PET-MAD, first guess at the structure, which DFT may not use (18 atoms): 15 s on 4 vCPUs (Intel Xeon).", "r²SCAN single point, 5 runs (18 atoms): from 12 s (175 k-points, light settings) to 44 s (175 k-points, spin-polarised, light settings) on 4 vCPUs, summing to 2.4 min.", "r²SCAN relaxation (18 atoms, 175 k-points, 4 steps): 26 s on 4 vCPUs (Intel Xeon 6975P-C).", "r²SCAN single point with band energies (18 atoms, 175 k-points, bands at 78 k-points): 31 s on 4 vCPUs (AMD EPYC 9R45).", "r²SCAN single point with density of states (18 atoms, 96 k-points, 768-point k-mesh for the density of states): 26 s on 4 vCPUs (AMD EPYC 9R45).", "r²SCAN+SOC single point with density of states (18 atoms, 96 k-points, 768-point k-mesh for the density of states): 5 s on one H100 GPU.", "Together these used 16 vCPU-minutes and 5 s of an H100."]}}